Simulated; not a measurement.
{"formula": "Sr2PtZn7", "space_group": "P-4m2", "property": "orbital make-up of the electronic states", "method": {"name": "r²SCAN, with Löwdin's projections of the states", "program": "our DFT code", "known_error": "In our tests on 61 crystals, our DFT code and VASP agreed within 0.05 eV on a centre and 1 point on a share nine times in ten, but another choice of orbitals often changes a share by 10 to 60% of itself, and typically moves a centre by 0.1 eV, or by 0.3 for an early metal's d and 0.7 for a metal's p."}, "notes": ["Our DFT code projects the states on free atoms' orbitals, made orthogonal by Löwdin's method, and our own script averages over energy, so counts and shares are approximate.", "A shell's centre is the mean energy of the middle 80% of its filled states, over all its element's atoms, and its marks are the means around their 10% and 90% points. Its count includes its share of the bonds, so a formally empty shell has one too.", "In our tests against measurement (in arXiv:1505.05245 and arXiv:2007.11150), r²SCAN put the d states of Zn and Cd 1.6 to 3.2 eV too high.", "Energies are from the Fermi level, and states are counted down to −12 eV, or −17 for Zn 3d. A shell may have gaps between its marks, so its centre is a mean and needn't be a level. Weight in a distant band can pull a mark far out, and the centre too.", "Densities of states are of both spins, and are converged to about 5%, except beside narrow peaks and in dips. Those at the Fermi level are averaged over about 0.1 eV, so beside a steep edge they take in its tail.", "The empty d shell of Sr is projected on for the shares, and not for the counts.", "The d shell of Sr is wide enough to take in part of the neighbours' states, so its weight at the Fermi level can be too high.", "These states are calculated without spin–orbit coupling, which would split Pt 5d."], "caution": "Some of these results are doubtful; see the notes after them.", "values": {"filled_shells": {"Pt 5d": {"electrons_per_atom": 9.4, "centre_eV": -3.05, "lower_mark_eV": -4.8, "upper_mark_eV": -1.8}, "Zn 3d": {"electrons_per_atom": 10.0, "centre_eV": -7.39, "lower_mark_eV": -7.8, "upper_mark_eV": -6.9}}, "states_at_the_fermi_level_per_eV_per_atom": 0.45, "mean_states_per_eV_per_atom_in_ranges_from_the_fermi_level": {"−1.5 to 0 eV": 0.41, "−0.3 to 0 eV": 0.48, "0 to 0.3 eV": 0.44, "0 to 1.5 eV": 0.41}, "shares_at_the_fermi_level_percent": {"Sr 4d": 33, "Pt 5d": 5, "Zn 3d": 1, "the rest": 61}, "states_at_the_fermi_level_per_eV_per_atom_of_its_element": {"Sr 4d": 0.73, "Pt 5d": 0.23, "Zn 3d": 0.007}}, "structure": {"cell": {"a": 4.298, "c": 10.719}, "sites": [["Sr", "2g", 0, 0.5, 0.2467], ["Pt", "1a", 0, 0, 0], ["Zn", "1b", 0.5, 0.5, 0], ["Zn", "1c", 0.5, 0.5, 0.5], ["Zn", "1d", 0, 0, 0.5], ["Zn", "2g", 0, 0.5, 0.6294], ["Zn", "2g", 0, 0.5, 0.8712]], "relaxed_in": "r²SCAN", "starting_structure": "a calculated one from the Alexandria database"}, "ground_state": {"method": "r²SCAN", "program": "our DFT code", "energy_above_hull_meV_per_atom": 58, "magnetic_order": "none"}, "notes_on_the_results": {"notes": ["Within 1.5 eV of the Fermi level the density of states, per eV and atom and averaged over about 0.1 eV, is highest (0.50) at −0.25 eV. Within 1.5 eV of the Fermi level it is lowest (0.22) at the lower end of that range.", "The rest of the states lies in shells that aren't named, such as most elements' outer s, or in no orbital, as between the atoms. At the Fermi level it is so large that the named shells are a poor description. Most metals' empty p shells aren't projected on, so their neighbours' counts and shares take in part of that weight."]}, "run_times": {"this_property": ["Our DFT code, r²SCAN single point with density of states, 2 runs (10 atoms, 256 k-points, 1,350-point k-mesh for the density of states): 32 s each on 16 vCPUs (AMD EPYC).", "Of these, the runs added for the analysis of the shells (methods run: r²SCAN) used 8.5 vCPU-minutes.", "Of these, the runs added for the analysis of the Fermi level (methods run: r²SCAN) used 8.5 vCPU-minutes.", "A calculation may also rest on runs that weren't added for it."]}}